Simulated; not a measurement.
{"formula": "Mg3Rh3Si8", "space_group": "F-43m", "property": "optical response and colour of a metal", "method": {"name": "r²SCAN", "program": "dft", "known_error": "In our tests on 21 metals, its reflectance near 633 nm missed the measured one by 4 percentage points in the median, but by 19 to 28 in copper, TiN and AuAl₂, and in an earlier test by 38 in VN."}, "notes": ["The spectrum is that of independent particles, without local fields or spin–orbit coupling. The free electrons' damping isn't calculated, but taken as 0.1 eV. The transitions between bands are smeared by 0.1 eV, and their lifetimes, which would smooth peaks and dips, are left out.", "A reflectance is a flat surface's at normal incidence, and the colour is that of its mirror reflection in daylight. They and ε are means over polarisations. The film is free-standing and has that mean ε, and the sunlight is AM1.5G. The sphere is far smaller than the wavelength, and a value for a range is a mean over photon energy. The dip is the lowest clear local minimum from 390 to 750 nm, and its place is only rough.", "The lowest plasmon is taken as the first energy at which ε₁ rises through zero with an ε₂ under 2, or under 5 if that zero is sharp. The strongest peak of energy loss can lie far higher. Over 8 eV ε₁ often grazes zero, so the plasmon can be many eV wide, and another zero could have counted. Its energy hasn't been tested against measurement."], "values": {"unscreened_plasma_energy_of_free_electrons_eV": 2.37, "lowest_plasmon_eV": 18.88, "interband_onset_eV": null, "reflectance_percent": {"450 nm": 47, "550 nm": 44, "633 nm": 53, "650 nm": 54}, "permittivity_at_633_nm": {"ε1": 1.7, "ε2": 21}, "dip_in_reflectance": {"wavelength_nm": 520, "reflectance_percent": 42}, "interband_ε2": {"0.5 eV": 40, "0.75 eV": 13, "1 eV": 16, "1.25 eV": 22, "1.5 eV": 29, "2 eV": 20, "3 eV": 17, "5 eV": 11}, "colour_CIELAB": {"L*": 74, "a*": 7, "b*": 0, "C*": 7}, "sunlight_absorbed_by_an_opaque_piece_percent": 49, "daylight_through_a_10_nm_film_percent": 28, "absorption_of_a_small_sphere_in_water_um2_per_um3": {"400 to 700 nm": 12, "700 to 1350 nm": 3.7}, "mean_interband_ε2_from_800_to_2500_nm": 21}, "structure": {"cell": {"a": 12.17}, "sites": [["Mg", "4a", 0, 0, 0], ["Mg", "4c", 0.25, 0.25, 0.25], ["Mg", "16e", 0.6497, 0.6497, 0.6497], ["Rh", "24f", 0.2551, 0, 0], ["Si", "16e", 0.4269, 0.4269, 0.4269], ["Si", "48h", 0.1799, 0.1799, 0.0304]], "relaxed_in": "r²SCAN", "starting_structure": "a guess, made by putting other elements into another crystal's structure, and relaxing or resizing it with learned potentials"}, "ground_state": {"method": "r²SCAN", "program": "dft", "energy_above_hull_meV_per_atom": 39, "magnetic_order": "none"}, "notes_on_the_results": {"notes": ["The mean ε₁ first rises through zero at 0.76 eV, but with an ε₂ of 14 that is too damped to count as a plasmon. The lowest zero that is sharp, or has little loss, is the plasmon at 18.88 eV.", "Up to 8 eV, the mean ε₂ of the transitions between bands has local peaks of 30 at 1.6 eV and 20 at 3.4 eV. It is already over 1 at 0.3 eV, the lowest energy that is looked at, so no onset is given. A clear window, in which it stays under 1 just above the plasmon, is looked for only where the plasmon lies under 5 eV.", "Between 0.5 and 5 eV, a small sphere of it in water absorbs with its most prominent peak at 2.22 eV, where its cross-section for each volume is 13 μm² per μm³ and ε is 3.5 + 15i. By 5 eV that cross-section has risen further, to 48. The sphere's plasmon needs ε₁ near −3.5 and a small ε₂.", "The remaining notes are on the crystal's structure and ground state.", "The ground state's Fermi level lies about 0.4 eV below a gap of about 0.3 eV, with 2 holes between them for every 28 atoms."]}, "run_times": {"this_property": ["r²SCAN single point with independent-particle optics (28 atoms, 5×5×5 k-mesh, 279 bands, k·p interpolation between the k-points): 2.3 min on 4 vCPUs (AMD EPYC)."]}}